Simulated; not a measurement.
{"formula": "Ba2ZnHfSe5", "space_group": "Cmc2_1", "property": "spontaneous polarisation and its reversal", "method": {"name": "r²SCAN+rVV10, by the Berry phase along a path from a relaxed non-polar structure, at 0 K", "program": "The DFT code, with our own scripts for that structure, the path, the branch and the barrier", "known_error": "In our tests on 22 ferroelectric phases, the polarisation at 0 K was typically 28% from the one measured at finite temperature and usually too high, by half or more in all five with barriers under 5 meV per atom. At worst it was 6.6 times the measured one in SrBi₂Ta₂O₉ and 3.5 times in Sn₂P₂S₆, or 1.9 and 2.3 times other published values, which we took up only after seeing those misses. No measurement tests the barrier or the field."}, "notes": ["The polarisation is the change from the reference, a non-polar structure halfway to the reversed crystal, on the one branch that the Berry phase follows over 6 points of a path from there to the crystal, which are interpolated and not relaxed. It is the charge that this route carries, and one that moves other atoms, or turns whole molecules, can give another size or the opposite sign.", "The reference was relaxed with its symmetry held, and is given with its own axes, origin and order of sites.", "The reference is the top of the path. Another route could be easier.", "The ideal field comes from the path's steepest slope of the energy against the polarisation, with the whole crystal turning over at once. Real crystals switch at far lower fields, by moving the walls between domains, if they don't break down first.", "The search went on to far references, which take a large shear, or a shift of over 1.2 Å for some atom or 0.56 Å as a root mean square.", "Of two far references that were found, DFT was given only the one that a learned potential, PET-OMat, chose after relaxing each itself. No value here is the potential's.", "References were sought only in the crystal's primitive cell. An antipolar order that needs a larger cell wasn't tried, and could lie far lower, even below the crystal.", "The values leave out spin–orbit coupling."], "caution": "The crystal's structure or ground state is in some doubt; see the notes after the results.", "structure": {"cell": {"a": 4.105, "b": 18.582, "c": 13.037}, "sites": [["Ba", "4a", 0, 0.1139, 0], ["Ba", "4a", 0, 0.1268, 0.3773], ["Zn", "4a", 0, 0.4418, 0.2464], ["Hf", "4a", 0, 0.2077, 0.6736], ["Se", "4a", 0, 0.0614, 0.6432], ["Se", "4a", 0, 0.2886, 0.0381], ["Se", "4a", 0, 0.305, 0.3138], ["Se", "4a", 0, 0.3469, 0.6855], ["Se", "4a", 0, 0.4995, 0.4084]], "relaxed_in": "r²SCAN+rVV10", "starting_structure": "a calculated one from the Alexandria database"}, "values": {"spontaneous_polarisation_μC_per_cm2": 22.3, "switching_barrier_upper_bound_meV_per_atom": 88.9, "polar_well_depth_upper_bound_meV_per_atom": 88.9, "ideal_switching_field_upper_bound_MV_per_cm": 46.0, "its_components_along_the_axes_μC_per_cm2": {"c": 22.3}, "quanta_between_branches_μC_per_cm2": {"c": 42.0}, "shifts_along_the_polarisation_Å": {"Ba1": 0.53, "Ba2": 0.01, "Zn": 1.03, "Hf": 0.08, "Se1": -0.32, "Se2": 0.09, "Se3": 0.12, "Se4": 0.23, "Se5": -0.12}, "reference_band_gap_eV": 0.46, "reference_energy_above_the_crystal_meV_per_atom": 88.9, "reference_structure": {"space_group": "Cmcm", "cell": {"a": 4.157, "b": 18.437, "c": 12.641}, "sites": [["Ba", "8f", 0, 0.3803, 0.0414], ["Zn", "4c", 0, 0.0045, 0.25], ["Hf", "4c", 0, 0.7186, 0.25], ["Se", "4a", 0, 0, 0], ["Se", "4c", 0, 0.5709, 0.25], ["Se", "4c", 0, 0.865, 0.25], ["Se", "8f", 0, 0.2116, 0.1135]]}}, "ground_state": {"method": "r²SCAN+rVV10", "program": "dft", "energy_above_hull_meV_per_atom": 29, "magnetic_order": "none"}, "notes_on_the_results": {"notes": ["The shifts of the crystal's sites run from the reference to the crystal, and are measured from the mean of the Se atoms. The largest shift in any direction is 1.43 Å, of Zn.", "The path has a gap at every point that was calculated.", "A far one, in space group C2/c, lies 288 meV per atom above the crystal. It gives no polarisation, since it has no gap, or one under 0.15 eV, in r²SCAN+rVV10 (whose gaps are usually too narrow).", "The remaining notes are on the crystal's structure and ground state.", "At its size, the gap in r²SCAN+rVV10 is typically 20 to 40% too narrow, by our tests, and can be under half the real one."]}, "run_times": {"this_property": ["r²SCAN+rVV10 relaxation, 3 runs (18 atoms): from 42 s (80 k-points, 6 steps) to 78 s (48 k-points, 13 steps) on 16 vCPUs (Intel Xeon), summing to 3.0 min.", "r²SCAN+rVV10 single point, 2 runs (18 atoms): 19 s (80 k-points) and 62 s (240 k-points) on 16 vCPUs (Intel Xeon).", "r²SCAN+rVV10 single point with band energies, 2 runs (18 atoms, 80 k-points): 46 s (bands at 69 k-points) and 49 s (bands at 8 k-points) on 16 vCPUs (Intel Xeon).", "r²SCAN+rVV10 single point with Berry-phase polarisation, 6 runs (18 atoms, 72 k-points): 24 to 36 s each on 16 vCPUs (Intel Xeon), summing to 3.0 min.", "The learned potential PET-OMat, screening of polarisation-switching paths (18 atoms, 2 paths): 25 s on 4 vCPUs (AMD EPYC).", "Together these used 2.4 vCPU-hours."]}}